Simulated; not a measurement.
{"formula": "TiS", "space_group": "P-6m2", "property": "vacancy", "of": {"defect": "S vacancy", "charge": 0}, "method": {"name": "r²SCAN supercell, relaxed in a fixed cell", "program": "dft", "known_error": "In 25 pure metals the vacancy's energy was 0.3 eV from the measured one on average and up to 1.1 eV off; no alloy or metallic compound was checked, and of magnetic compounds only two oxides, whose O vacancies were 0.3 and 0.9 eV too high."}, "notes": ["It is in a supercell of 54 atoms that repeats every 9.6 Å.", "In the compound the chemical potential of S is at most its element's, and wherever it is lower, the vacancy costs less by as much."], "values": {"formation_energy_with_its_atom_put_in_its_element_eV": 4.75, "the_same_with_no_atom_moved_eV": 4.84, "element_as": "orthorhombic S₈ (space group Fddd)", "change_of_net_moment_muB": 0.0}, "structure": {"cell": {"a": 3.266, "c": 3.212}, "sites": [["Ti", "1a", 0, 0, 0], ["S", "1d", "1/3", "2/3", 0.5]], "relaxed_in": "r²SCAN", "starting_structure": "a calculated one from the Materials Project"}, "ground_state": {"method": "r²SCAN", "program": "dft", "energy_above_hull_meV_per_atom": 0, "magnetic_order": "none"}, "notes_on_the_results": {"notes": ["Relaxing moves the nearest atoms: 6 Ti by 0.01 Å outwards on average.", "A learned potential (PET-OMat) gave DFT its first guess, and found no other low minimum by pushing the atoms around this vacancy."]}, "run_times": {"this_property": ["The learned potential PET-OMat, relaxations of a supercell with a vacancy (53 atoms, 1 defect position): 28 s on 16 vCPUs (AMD EPYC).", "r²SCAN relaxation in a fixed cell, 2 runs (3×3×3 k-mesh): 45 s (53 atoms, 3 steps) and 52 s (54 atoms, 4 steps) on 16 vCPUs (AMD EPYC).", "r²SCAN single point, 3 runs (53 atoms): from 49 s (6×6×6 k-mesh) to 99 s (3×3×3 k-mesh, spin-polarised) on 16 vCPUs, summing to 3.6 min.", "r²SCAN single point, 3 runs: from 1 s (2 atoms, 9×9×9 k-mesh) to 39 s (53 atoms, 3×3×3 k-mesh) on 4 vCPUs (AMD EPYC), summing to 43 s.", "Together these used 95 vCPU-minutes.", "Its runs, timed or not, include those on the perfect crystal, but not any shared ones behind its element's energy."]}}